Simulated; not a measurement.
{"formula": "Y2Zn2Se", "space_group": "R-3m", "property": "relaxed structure and formation energy", "method": {"name": "r²SCAN", "program": "dft", "known_error": "On compounds other than oxides and halides in our tests, it missed measured formation enthalpies by 0.06 eV per atom and volumes by 1.6% on average. Its competing phases and elements may have used any of our builds. Put on one zero, their energies agreed within 0.13 meV per atom in nine of ten, but about one magnetic run in fifty ended in another state."}, "notes": ["A learned potential took the relaxation's first steps, and DFT finished it. No distortion of lower symmetry was looked for, except any that an order of spins or orbitals brings, so the crystal may be unstable against one.", "The hull is built from a list of measured and predicted phases of these elements, in the same method. Most of those were relaxed by a learned potential and then loosely by DFT, which in a few left the potential's cell as it was.", "In our tests the cohesive energies of 22 transition metals missed by 0.4 eV per atom on average, and a compound carries its elements' errors in proportion.", "The states at the Fermi level are averaged over about 0.1 eV.", "The formation energy is relative to hcp Y (ferromagnetic in r²SCAN, unlike the real metal; the moments lower that metal by about 40 meV per Y atom), hcp Zn and trigonal Se.", "Our list of phases has no other structure of this formula, so none was compared."], "values": {"formation_energy_eV_per_atom": -1.071, "energy_above_hull_meV_per_atom": 16, "cohesive_energy_eV_per_atom": 3.81, "band_gap_eV": 0.0, "states_at_fermi_level_per_eV_per_atom": 0.76, "unenhanced_sommerfeld_coefficient_mJ_per_K2_per_mol_of_atoms": 1.78, "density_g_per_cm3": 5.82, "volume_Å3_per_atom": 22.12, "magnetic_order": "none", "dimensions_of_bonding": 3, "is_polar": false, "nearest_neighbours_Å": {"Zn–Zn": 2.38, "Y–Se": 2.94}, "neighbours": {"Y": "3 Se at 2.94 Å and 6 Zn (3 at 3.06 and 3 at 3.21 Å)", "Zn": "3 Zn at 2.38 Å and 6 Y (3 at 3.06 and 3 at 3.21 Å)", "Se": "6 Y at 2.94 Å [SeY₆ octahedron]"}, "lowest_mixture_of_other_formulas": [{"formula": "Y6ZnSe5", "space_group": "C2/m", "share_of_atoms": 0.48, "formation_energy_eV_per_atom": -1.788, "structure_is_from": "Alexandria"}, {"formula": "YZn2", "space_group": "Imma", "share_of_atoms": 0.36, "formation_energy_eV_per_atom": -0.453, "structure_is_by_analogy": true}, {"formula": "YZn3", "space_group": "Pnma", "share_of_atoms": 0.16, "formation_energy_eV_per_atom": -0.407, "structure_is_from": "the Materials Project"}], "energy_above_that_mixture_meV_per_atom": 16}, "structure": {"cell": {"a": 4.104, "c": 22.748}, "sites": [["Y", "6c", 0, 0, 0.4099], ["Zn", "6c", 0, 0, 0.1716], ["Se", "3a", 0, 0, 0]], "relaxed_in": "r²SCAN", "before_relaxation": {"source": "a calculated one from the Alexandria database", "space_group": "R-3m", "cell": {"a": 4.144, "c": 22.624}, "sites": [["Y", "6c", 0, 0, 0.4083], ["Zn", "6c", 0, 0, 0.172], ["Se", "3a", 0, 0, 0]]}}, "notes_on_the_results": {"notes": ["Through its 3 Se, Y shares edges with 3 Y, and corners with 9 Y (Y–Se–Y 88 to 180°). That count leaves out Zn.", "No lower state came from starting with parallel or opposed spins."]}, "run_times": {"relaxation_and_ground_state": ["The learned potential PET-MAD, first guess at the structure, which DFT may not use (5 atoms): 11 s on 4 vCPUs (AMD EPYC).", "r²SCAN single point, 10 runs: from 5 s (5 atoms, 338 k-points, light settings) to 15 s (10 atoms, 169 k-points, spin-polarised, light settings) on 4 vCPUs (AMD EPYC), summing to 94 s.", "r²SCAN single point, 2 runs (10 atoms, 196 k-points, spin-polarised, light settings): 7 to 12 s each on 16 vCPUs (AMD EPYC).", "r²SCAN relaxation (5 atoms, 392 k-points, 6 steps): 12 s on 4 vCPUs (AMD EPYC).", "r²SCAN single point with band energies (5 atoms, 400 k-points, bands at 213 k-points): 11 s on 4 vCPUs (AMD EPYC).", "Together these used 14 vCPU-minutes."]}}